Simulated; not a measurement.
{"formula": "AgBi2RuO6", "space_group": "R3", "property": "lattice thermal conductivity", "of": {"temperature_K": 300}, "method": {"name": "the phonons' Boltzmann equation with three-phonon, four-phonon and isotope scattering but none by spins, and wave-like tunnelling between branches, on forces from r²SCAN", "program": "The DFT code, phono3py 4.13 and FourPhonon 1.3, with our own scripts for the force constants", "known_error": "In our test of r²SCAN near 300 K on 7 crystals with such strongly damped phonons, it was typically a factor of 1.4 from the measured value, and mostly too low. None of those was a metal or a magnet, or held hydrogen."}, "notes": ["The crystal is taken as perfectly ordered, and any mixing of its elements on one kind of site, as in a solid solution, would usually lower the conductivity, and greatly if their masses differ widely.", "The conductivity is a mean over directions, for the perfect lattice as it is at 0 K, whether or not that survives to this temperature.", "The force constants were fitted to the forces in 70 randomly displaced supercells, with Born charges found by perturbation theory with PBEsol+U, on the crystal as relaxed in that, with a U of 3.5 eV on Ru.", "The strongest bonds set the cubic forces' share, which says little of a loosely held atom.", "The carriers' medians are weighted by the heat that each mode carries, and that of the free path needn't be the product of the other two. These medians follow whichever modes still carry the heat, so more scattering can raise them.", "Branches are counted from the lowest at each wavevector.", "The phonons' mesh has 1,215 wavevectors, and a listed mode's share of the heat is that of all its equivalent wavevectors together. The modes nearest Γ also stand for the longer waves that the mesh misses, so their shares, and those of the lowest frequencies, depend on the mesh. The four-phonon rates are sampled at random, so the lifetime and share of a mode that is scattered mostly that way can be far off.", "Tunnelling between branches is in the conductivity, and is left out of the shares of the heat and of the medians.", "An element's sites are numbered in the order in which the structure lists them.", "The heat capacity and the diffusivity too are the vibrations' alone.", "Wavevectors q are in the reciprocal axes of the conventional cell.", "The vibrations are calculated without spin–orbit coupling, which can shift them with such heavy atoms.", "The remaining notes are on the crystal's structure and ground state.", "With spin–orbit coupling a gap in r²SCAN is usually too narrow, so it needn't be nearer the real one than the gap without.", "The magnetic orders were compared without spin–orbit coupling, which is strong on Ru, and can change which is lowest.", "r²SCAN can choose the wrong magnetic order, or give one to a crystal that really has none."], "caution": "Some of these results are doubtful; see the notes after them.", "structure": {"cell": {"a": 5.834, "c": 14.26}, "sites": [["Ag", "3a", 0, 0, 0], ["Bi", "3a", 0, 0, 0.2371], ["Bi", "3a", 0, 0, 0.7505], ["Ru", "3a", 0, 0, 0.5366], ["O", "9b", 0.0736, 0.3526, 0.1357], ["O", "9b", 0.0718, 0.6602, 0.2946]], "relaxed_in": "r²SCAN", "starting_structure": "a calculated one from the Alexandria database"}, "values": {"conductivity_W_per_m_K": 1.2, "conductivity_by_axis_W_per_m_K": {"a": 1.2, "b": 1.2, "c": 1.2}, "isotopically_pure_conductivity_W_per_m_K": 1.2, "conductivity_in_100_nm_grains_W_per_m_K": 1.1, "conductivity_by_axis_within_one_100_nm_grain_W_per_m_K": {"a": 1.1, "b": 1.1, "c": 1.0}, "frequency_below_which_heat_is_carried_in_100_nm_grains_cm-1": {"50%": 36, "90%": 248}, "percent_of_heat_by_the_lowest_three_branches_in_100_nm_grains": 66, "lattice_thermal_diffusivity_mm2_per_s": 0.5, "isochoric_heat_capacity_MJ_per_m3_K": 2.48, "heat_carriers": {"median_free_path_nm": 10, "median_speed_km_per_s": 1.7, "median_lifetime_ps": 4.3, "percent_of_heat_capacity_that_carries_half_the_heat": 0.59}, "frequency_below_which_heat_is_carried_cm-1": {"50%": 32, "90%": 222}, "percent_of_heat_by_frequency_cm-1": {"0 to 50": 70, "50 to 100": 13, "100 to 150": 4, "150 to 200": 2, "200 to 250": 3, "250 to 300": 3, "300 to 350": 1, "over 350": 4}, "percent_of_heat_by_branch": {"1": 23, "2": 29, "3": 19, "4": 5, "5": 1, "6": 2, "7 to 30": 20}, "modes_that_carry_the_most_heat": [{"branch": 3, "at": "q = (0, 0, 1/5)", "equivalent_wavevectors": 2, "frequency_cm-1": 15, "speed_km_per_s": 3.0, "lifetime_ps": 60, "percent_of_heat": 4.6}, {"branch": 2, "at": "q = (1/9, 0, 0)", "equivalent_wavevectors": 6, "frequency_cm-1": 13, "speed_km_per_s": 1.8, "lifetime_ps": 33, "percent_of_heat": 4.4}, {"branch": 1, "at": "q = (1/9, 0, 0)", "equivalent_wavevectors": 6, "frequency_cm-1": 6, "speed_km_per_s": 1.8, "lifetime_ps": 26, "percent_of_heat": 3.5}, {"branch": 3, "at": "q = (0, 1/9, 1/5)", "equivalent_wavevectors": 6, "frequency_cm-1": 36, "speed_km_per_s": 4.0, "lifetime_ps": 6.5, "percent_of_heat": 3.4}, {"branch": 3, "at": "q = (1/9, 0, 0)", "equivalent_wavevectors": 6, "frequency_cm-1": 31, "speed_km_per_s": 4.0, "lifetime_ps": 4.3, "percent_of_heat": 2.9}, {"branch": 2, "at": "q = (1/9, 0, 1/5)", "equivalent_wavevectors": 6, "frequency_cm-1": 15, "speed_km_per_s": 1.7, "lifetime_ps": 32, "percent_of_heat": 2.9}, {"branch": 1, "at": "q = (0, 0, 1/5)", "equivalent_wavevectors": 2, "frequency_cm-1": 7, "speed_km_per_s": 2.0, "lifetime_ps": 80, "percent_of_heat": 2.6}, {"branch": 1, "at": "q = (1/9, 0, 1/5)", "equivalent_wavevectors": 6, "frequency_cm-1": 12, "speed_km_per_s": 2.1, "lifetime_ps": 17, "percent_of_heat": 2.4}], "heat_capacity_weighted_anharmonic_linewidth_percent_of_frequency": 8.0, "cubic_forces_at_classical_thermal_displacements_percent_of_harmonic": 17, "four_phonon_percent_of_heat_carrying_phonons_scattering": 18, "tunnelling_percent_of_conductivity": 42}, "ground_state": {"method": "r²SCAN", "program": "dft", "energy_above_hull_meV_per_atom": 47, "magnetic_order": "antiferromagnetic"}, "notes_on_the_results": {"notes": ["The forces are those of the antiferromagnetic state that was calculated, at 0 K. Its spins then have less symmetry than the crystal, so the fit averages the force constants over their domains, and misses the harmonic forces by 1.4%. Heat that the spins carry is left out, and so is their scattering of phonons. That scattering would lower the lattice's part, above all where the spins are disordered. In our test at 300 K, MnF₂, MnO and MnTe, and NiO and Fe₂O₃ with a U, came out at 0.7 to 1.4 times their measured conductivities, but Cr₂O₃ at 3.4 times.", "The conductivity would be 16% higher without four-phonon scattering, and unchanged in the relaxation-time approximation.", "Our own correction for the longest sound waves, which phono3py's mesh samples poorly, gives 7% of the conductivity.", "The grains' walls are taken to scatter every phonon. The conductivity in grains includes 0.51 W/(m K) of tunnelling, which was calculated again with the walls' scattering added to the modes' widths. The values by axis within one grain include tunnelling.", "Tunnelling isn't calculated again for the mean values without four-phonon scattering and with one isotope of each element, but is held at 0.51 W/(m K).", "By the fitted force constants, the lowest optical mode at Γ is 54 cm⁻¹, moving the atoms mostly along c, with 75% of its kinetic energy on Ag and 16% on Bi (16% on Bi2); and the lowest mode of the waves that double the cell, at q = (0, 1/2, 1), is 24 cm⁻¹, with 50% of its kinetic energy on Bi (35% on Bi1 and 15% on Bi2), 36% on Ag and 11% on O. Under 40 cm⁻¹ the fit can be off by tens of cm⁻¹, and can hide a weak instability. A mode can be low because its atoms are heavy, so these shares needn't show which atom is held most loosely.", "At 300 K its phonons are strongly damped. Heat then also shifts their frequencies, which is left out, and can change the value by a third or more.", "A separate calculation of its harmonic spectrum, by frozen waves, found no imaginary mode at its own wavevectors.", "The remaining notes are on the crystal's structure and ground state.", "A non-collinear magnetic order, of which none was calculated, is likely to be lower.", "In its magnetic order, a distortion strains the crystal by up to 1.7% and shifts atoms by up to 0.06 Å, which is averaged out in the structure that is given.", "Without a U, the gap in r²SCAN of a compound with moments on an open d shell can be several times too narrow."]}, "run_times": {"this_property": ["Drawing of randomly displaced supercells: 3 s on 4 vCPUs (AMD EPYC).", "r²SCAN single point, 74 runs (spin-polarised): from 18 s (60 atoms, 6 k-points) to 1.9 min (100 atoms, 12 k-points) on 16 vCPUs (AMD EPYC), summing to 56 min.", "PBEsol+U single point (20 atoms, 36 k-points, spin-polarised): 23 s on 4 vCPUs (AMD EPYC).", "PBEsol+U single point, 2 runs (20 atoms, spin-polarised): 44 s (150 k-points) and 48 s (192 k-points) on 16 vCPUs (AMD EPYC).", "PBEsol+U relaxation (20 atoms, 64 k-points, spin-polarised, 8 steps): 38 s on 16 vCPUs (AMD EPYC).", "PBEsol+U single point with band energies, 3 runs (20 atoms, 150 k-points, spin-polarised): from 36 s (bands at 15 k-points) to 1.7 min (bands at 244 k-points) on 16 vCPUs (AMD EPYC), summing to 3.1 min.", "PBEsol+U DFPT permittivity and Born charges with their ground state (20 atoms, 150 k-points, further k-points of its own for the field's response, spin-polarised): 6.0 min on 16 vCPUs (AMD EPYC).", "phono3py and FourPhonon, phonon Boltzmann transport with three-phonon scattering and randomly sampled four-phonon processes, after a fit of force constants to given forces (10 atoms, 1,215 three-phonon q-points): 4.8 min on 16 vCPUs (AMD EPYC).", "Together these used 19 vCPU-hours."]}}